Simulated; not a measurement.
{"material": "amorphous P₀.₅Ti₀.₅O₁.₉₃N₀.₂₁ on GaN", "family": "amorphous insulators on GaN and silicon carbide", "design": {"channel": "GaN", "host": "Ti", "guest": "P", "share": 0.5, "nitrogen": 0.1}, "what": "one cell of amorphous P₀.₅Ti₀.₅O₁.₉₃N₀.₂₁", "formula": "Ti17N7O66P17", "method": "Quenched from the melt with the learned potential PET-MAD, which also gave the vibrations, and relaxed with its cell in r²SCAN (our DFT code). The gap with vibrations is from one snapshot, so its difference from the gap at rest is noisy. A gap is at Γ. It passes over one filled level for every 20 anions, and up to as many empty ones that are spread over fewer than ten atoms. The optical permittivity is from r²SCAN in VASP.", "check_against_measurements": {"summary": "Barriers for holes were compared with 18 photoemission values from three groups, mostly of simple oxides on GaN. A change of insulator within one group's values was 0.63 eV off, against 1.03 eV for predicting no change, but among the metal oxides alone it was hardly better than predicting no change. Barriers for electrons failed the same check (1.6 eV off, no better than no change), and oxynitrides, the interface's own dipole and the other properties are unchecked.", "properties": {"barrier for holes": {"bar": "missed, with an error in a change of 0.63 eV, where 0.5 was allowed and predicting no change gives 1.03", "least_change_taken_as_resolved": "0.65 eV"}}, "failed": {"barrier for electrons": "an error in a change of 1.63 eV, against a bar of 0.50 and 1.60 for predicting no change"}}, "known_limit": "Against 12 measured cases on GaN and SiC, ten of this method's conduction edges were within about 0.8 eV, as often high as low. MgO's was about 3 eV too low, and that of an oxide of Al and Ti 1.5 eV too high. So a change in the barrier for electrons between insulators was no better than predicting none.", "caveats": ["By our own rule, a cell is partly crystallised if its cations' strongest Bragg peak is over half a perfect crystal's. Glassy ones have 0.15 to 0.4 of it, and some lie between.", "The hybrid's gaps of these glasses can miss those of real films by about 2 eV either way. Silica's is 9.9 eV against a measured 8.9 (Afanas'ev and Stesmans, 2000), and MgO's barriers on GaN are 2.3 eV for holes and 0.1 for electrons, against a measured 1.2 and 2.8 (Supardan and colleagues, 2019)."], "quench_ps": 14.1, "partly_crystallised": false, "density_g_cm3": 2.512, "optical_permittivity_zz": 3.141, "gap_ev": {"r2scan": 3.275, "hse06": 4.457, "dielectric_dependent_pbe0": 5.907, "dielectric_dependent_pbe0_with_vibrations": 5.54}, "cations": {"P": {"anions_around": 3.941, "median_bond_angstrom": 1.543}, "Ti": {"anions_around": 5.176, "median_bond_angstrom": 1.917}}, "largest_force_left_ev_angstrom": 0.034, "structure_from_learned_potential": {"lattice_angstrom": [[11.883, 0.0, 0.0], [0.0, 11.883, 0.0], [0.0, 0.0, 11.883]], "sites_fractional": [["O", 0.2769, 0.5776, 0.6512], ["O", 0.803, 0.4218, 0.8703], ["O", 0.5639, 0.7677, 0.3624], ["O", 0.3999, 0.8728, 0.9084], ["N", 0.4919, 0.9456, 0.2586], ["O", 0.6844, 0.136, 0.9141], ["P", 0.8878, 0.6852, 0.3146], ["P", 0.9274, 0.9391, 0.8271], ["Ti", 0.403, 0.5902, 0.1511], ["P", 0.2148, 0.4357, 0.0736], ["P", 0.9569, 0.3178, 0.5453], ["P", 0.1347, 0.6696, 0.3535], ["Ti", 0.7753, 0.9001, 0.1764], ["N", 0.6248, 0.5374, 0.4944], ["O", 0.1249, 0.4603, 0.9808], ["O", 0.5686, 0.9661, 0.4614], ["P", 0.1414, 0.131, 0.2746], ["O", 0.9157, 0.6416, 0.1927], ["O", 0.2704, 0.1331, 0.2664], ["Ti", 0.8127, 0.4383, 0.362], ["O", 0.638, 0.804, 0.1722], ["O", 0.0869, 0.8818, 0.1069], ["O", 0.398, 0.6875, 0.7711], ["P", 0.3774, 0.5652, 0.7313], ["O", 0.8289, 0.5618, 0.6121], ["O", 0.8454, 0.346, 0.482], ["O", 0.45, 0.0775, 0.8992], ["O", 0.0884, 0.2384, 0.3172], ["N", 0.0368, 0.9692, 0.8954], ["O", 0.264, 0.3698, 0.3749], ["Ti", 0.0204, 0.038, 0.4973], ["P", 0.7396, 0.5298, 0.9136], ["O", 0.151, 0.7356, 0.2415], ["Ti", 0.2826, 0.7352, 0.5906], ["O", 0.0141, 0.8756, 0.4767], ["N", 0.8642, 0.8183, 0.3163], ["O", 0.8319, 0.7873, 0.0723], ["O", 0.2611, 0.0041, 0.8235], ["P", 0.3542, 0.9947, 0.9136], ["O", 0.4342, 0.6555, 0.5079], ["O", 0.701, 0.3597, 0.2948], ["N", 0.7803, 0.5735, 0.0345], ["O", 0.4393, 0.7393, 0.1974], ["Ti", 0.5899, 0.2701, 0.2468], ["O", 0.2635, 0.91, 0.2245], ["O", 0.3011, 0.0097, 0.032], ["O", 0.5055, 0.3066, 0.9292], ["O", 0.6113, 0.5069, 0.9162], ["P", 0.5007, 0.5448, 0.5285], ["O", 0.1573, 0.5483, 0.3318], ["O", 0.4567, 0.1357, 0.1183], ["P", 0.868, 0.6648, 0.0657], ["O", 0.0074, 0.5515, 0.7818], ["O", 0.4838, 0.5235, 0.6613], ["Ti", 0.736, 0.6462, 0.5279], ["N", 0.8027, 0.6042, 0.3745], ["O", 0.3811, 0.8462, 0.5715], ["O", 0.4257, 0.4427, 0.483], ["O", 0.8223, 0.7925, 0.5231], ["O", 0.2594, 0.7721, 0.0638], ["O", 0.6228, 0.7508, 0.5914], ["P", 0.7732, 0.0526, 0.9555], ["O", 0.5731, 0.1377, 0.3363], ["O", 0.0978, 0.1089, 0.1539], ["O", 0.11, 0.0269, 0.624], ["O", 0.7741, 0.6091, 0.8167], ["O", 0.9491, 0.4272, 0.2969], ["Ti", 0.3645, 0.0376, 0.178], ["Ti", 0.1005, 0.3942, 0.3285], ["Ti", 0.5216, 0.8125, 0.5093], ["Ti", 0.1337, 0.9407, 0.7446], ["O", 0.9381, 0.3567, 0.6665], ["O", 0.9636, 0.8863, 0.7175], ["P", 0.3786, 0.4196, 0.3594], ["Ti", 0.8735, 0.4931, 0.7397], ["O", 0.9767, 0.1897, 0.535], ["P", 0.8867, 0.87, 0.446], ["O", 0.8639, 0.9984, 0.4579], ["P", 0.5863, 0.0099, 0.3415], ["O", 0.1986, 0.674, 0.8774], ["O", 0.9798, 0.6623, 0.9984], ["O", 0.4945, 0.4785, 0.1127], ["P", 0.1932, 0.8315, 0.1543], ["O", 0.2003, 0.7196, 0.45], ["O", 0.9051, 0.9842, 0.1685], ["Ti", 0.3356, 0.7295, 0.9225], ["O", 0.0545, 0.3806, 0.4876], ["N", 0.8035, 0.9671, 0.8523], ["O", 0.2541, 0.5526, 0.1185], ["O", 0.1534, 0.3771, 0.169], ["O", 0.42, 0.6272, 0.9901], ["O", 0.3151, 0.3774, 0.0223], ["O", 0.7176, 0.9875, 0.0537], ["Ti", 0.4679, 0.4505, 0.9594], ["O", 0.4568, 0.3367, 0.3006], ["O", 0.1903, 0.8114, 0.6842], ["O", 0.1034, 0.043, 0.3621], ["Ti", 0.0051, 0.0186, 0.0667], ["Ti", 0.5489, 0.1789, 0.9899], ["P", 0.5335, 0.8121, 0.2445], ["O", 0.7026, 0.9807, 0.2944], ["O", 0.8836, 0.1081, 0.9961], ["O", 0.0059, 0.6734, 0.3805], ["O", 0.3864, 0.5342, 0.3017], ["O", 0.3693, 0.4816, 0.8262], ["O", 0.633, 0.245, 0.1084], ["Ti", 0.0806, 0.5879, 0.9062]]}, "structure_after_r2scan": {"lattice_angstrom": [[11.643, 0.007, 0.014], [0.007, 12.116, -0.235], [0.014, -0.235, 11.694]], "sites_fractional": [["O", 0.2846, 0.5697, 0.6407], ["O", 0.8164, 0.4384, 0.8724], ["O", 0.5715, 0.7714, 0.3628], ["O", 0.4077, 0.8683, 0.9072], ["N", 0.4868, 0.9452, 0.2713], ["O", 0.69, 0.1371, 0.9133], ["P", 0.8796, 0.6904, 0.3097], ["P", 0.927, 0.9319, 0.8263], ["Ti", 0.4032, 0.591, 0.1508], ["P", 0.2077, 0.4396, 0.0705], ["P", 0.9493, 0.3142, 0.5441], ["P", 0.1322, 0.6693, 0.351], ["Ti", 0.7735, 0.9109, 0.1805], ["N", 0.6488, 0.5258, 0.4963], ["O", 0.1172, 0.4627, 0.9756], ["O", 0.572, 0.964, 0.4751], ["P", 0.1407, 0.1388, 0.2767], ["O", 0.9019, 0.647, 0.1834], ["O", 0.2732, 0.1396, 0.2739], ["Ti", 0.7826, 0.4467, 0.387], ["O", 0.6349, 0.8138, 0.1679], ["O", 0.0816, 0.8772, 0.1139], ["O", 0.4048, 0.6802, 0.766], ["P", 0.385, 0.5589, 0.7241], ["O", 0.857, 0.558, 0.5937], ["O", 0.8336, 0.3376, 0.4842], ["O", 0.4581, 0.0698, 0.904], ["O", 0.0806, 0.2447, 0.3097], ["N", 0.0383, 0.9598, 0.8974], ["O", 0.2581, 0.3794, 0.3829], ["Ti", 0.0212, 0.041, 0.5016], ["P", 0.7322, 0.5372, 0.8984], ["O", 0.1574, 0.7353, 0.2424], ["Ti", 0.2867, 0.7261, 0.5935], ["O", 0.0227, 0.8818, 0.4651], ["N", 0.857, 0.8222, 0.3157], ["O", 0.8363, 0.8029, 0.0696], ["O", 0.2668, 0.9978, 0.8262], ["P", 0.3616, 0.9877, 0.9173], ["O", 0.4537, 0.6454, 0.5021], ["O", 0.6801, 0.3613, 0.3111], ["N", 0.7609, 0.6036, 0.0152], ["O", 0.4372, 0.7397, 0.2022], ["Ti", 0.5798, 0.2588, 0.2543], ["O", 0.2609, 0.9138, 0.2309], ["O", 0.3073, 0.0044, 0.038], ["O", 0.5049, 0.2983, 0.9344], ["O", 0.6069, 0.4968, 0.9016], ["P", 0.5186, 0.5371, 0.5226], ["O", 0.1483, 0.5493, 0.325], ["O", 0.4652, 0.1319, 0.1301], ["P", 0.8604, 0.68, 0.0561], ["O", 0.0153, 0.5535, 0.7702], ["O", 0.4961, 0.5168, 0.6559], ["Ti", 0.7533, 0.6508, 0.535], ["N", 0.7931, 0.6144, 0.3718], ["O", 0.3869, 0.8344, 0.5736], ["O", 0.447, 0.4353, 0.4695], ["O", 0.8378, 0.7904, 0.5265], ["O", 0.2616, 0.7759, 0.0632], ["O", 0.6337, 0.7467, 0.5978], ["P", 0.7739, 0.0515, 0.9573], ["O", 0.5588, 0.1364, 0.3558], ["O", 0.1054, 0.1055, 0.1519], ["O", 0.1101, 0.0266, 0.6305], ["O", 0.756, 0.6004, 0.7879], ["O", 0.9326, 0.4358, 0.3127], ["Ti", 0.3658, 0.0376, 0.1878], ["Ti", 0.0817, 0.4015, 0.3274], ["Ti", 0.5317, 0.8092, 0.5145], ["Ti", 0.1377, 0.937, 0.7458], ["O", 0.9313, 0.3513, 0.67], ["O", 0.9643, 0.8788, 0.7141], ["P", 0.3746, 0.4188, 0.3537], ["Ti", 0.8801, 0.4922, 0.7307], ["O", 0.9738, 0.189, 0.5345], ["P", 0.8913, 0.8716, 0.4467], ["O", 0.861, 0.9946, 0.4727], ["P", 0.5815, 0.0119, 0.3562], ["O", 0.2024, 0.6706, 0.8741], ["O", 0.9744, 0.6679, 0.9889], ["O", 0.4957, 0.4801, 0.1074], ["P", 0.1929, 0.832, 0.1584], ["O", 0.2008, 0.7132, 0.4523], ["O", 0.9041, 0.9942, 0.1779], ["Ti", 0.3408, 0.727, 0.9219], ["O", 0.0475, 0.3778, 0.4903], ["N", 0.8007, 0.961, 0.8531], ["O", 0.2505, 0.5555, 0.1154], ["O", 0.1453, 0.3833, 0.1653], ["O", 0.4217, 0.6256, 0.9888], ["O", 0.3095, 0.3806, 0.0155], ["O", 0.7119, 0.9958, 0.0566], ["Ti", 0.4645, 0.4418, 0.9552], ["O", 0.441, 0.332, 0.28], ["O", 0.1929, 0.8054, 0.6879], ["O", 0.1023, 0.0553, 0.3647], ["Ti", 0.0075, 0.0143, 0.0704], ["Ti", 0.5537, 0.1763, 0.9963], ["P", 0.5323, 0.8155, 0.2475], ["O", 0.7002, 0.9923, 0.3016], ["O", 0.888, 0.103, 0.9984], ["O", 0.0009, 0.6811, 0.3747], ["O", 0.3847, 0.5312, 0.299], ["O", 0.3717, 0.4777, 0.8174], ["O", 0.6396, 0.2435, 0.1168], ["Ti", 0.0813, 0.5885, 0.9024]]}, "run_times": ["r²SCAN and HSE06 on the channel's crystal in our DFT code (4 atoms): 11 s on 16 vCPUs (Intel Xeon).", "melt, quench and vibrations of the glass with PET-MAD, 6 runs (107 atoms): 1,979 to 2,459 s each on 4 vCPUs (AMD EPYC).", "r²SCAN relaxation of the glass in our DFT code, 6 runs (107 atoms): 301 to 857 s each on 16 vCPUs (Intel Xeon).", "levels of the glass in our DFT code, once with HSE06 and twice with dielectric-dependent PBE0, 6 runs (107 atoms): 351 to 871 s each on 16 vCPUs (Intel Xeon).", "melt and quench of the insulator on the channel with PET-MAD, 10 runs (290 atoms): 789 to 1,749 s each on 16 vCPUs (AMD EPYC, Intel Xeon).", "r²SCAN relaxation of the stack in our DFT code, 10 runs (380 atoms): 482 to 1,601 s each on 16 vCPUs (Intel Xeon)."]}